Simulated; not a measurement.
{"formula": "W", "space_group": "Pm-3n", "property": "dilute substitutional solute", "of": {"solute": "S"}, "method": {"name": "r²SCAN supercell, relaxed in a fixed cell and corrected for its strain", "program": "dft", "known_error": "In pure non-magnetic metals, plain r²SCAN missed 22 measured heats of solution by 0.13 eV on average and up to 0.5, 32 changes of volume by 0.6 Å³ and up to 3.8, with transition metals' the worst, and 18 bindings with a vacancy by 0.07 eV and up to 0.2, and all three heats at saturation were 0.3 to 0.7 eV too high."}, "notes": ["One atom of S took the place of one of W in a supercell of 64 atoms that repeats every 10.1 Å, and the atoms were relaxed in the fixed cell. Each of two unlike sites was calculated.", "An element's sites are numbered in the order in which the structure lists them.", "The values leave out spin–orbit coupling.", "The remaining notes are on the crystal's structure and ground state.", "A real form can lie above another if it is made at high pressure or temperature. DFT can also misrank two forms, as r²SCAN puts rutile above anatase, and hcp Co above bcc."], "structure": {"cell": {"a": 5.054}, "sites": [["W", "2a", 0, 0, 0], ["W", "6c", 0.25, 0, 0.5]], "relaxed_in": "r²SCAN", "starting_structure": "a calculated one from the Open Quantum Materials Database"}, "values": {"replaces": "W", "site": ["W", "6c", 0.25, 0, 0.5], "heat_of_solution_from_its_element_eV": 2.1, "the_same_with_the_replaced_atom_put_in_its_reference_form_eV": 1.99, "heat_of_solution_at_saturation_eV": null, "change_of_volume_Å3_per_solute_atom": -1.9, "strongest_binding_with_a_neighbouring_vacancy_eV": null}, "ground_state": {"method": "r²SCAN", "program": "dft", "energy_above_hull_meV_per_atom": 111, "magnetic_order": "none"}, "notes_on_the_results": {"notes": ["Its heat of solution on W2 is 2.10 eV, counted from orthorhombic S₈ (space group Fddd). The heat would be 3.20 eV on W1. At saturation the heat on W2 is 3.46 eV, with a chemical potential, counted from the element at 0 K, of −1.36 eV for S, in equilibrium with elemental W and solid WS₂ from the Materials Project. The higher the heat at saturation, the less dissolves. The host lies 110 meV per atom above the reference form of its element. The replaced atom is counted as joining the host itself, but the solute's chemical potential at saturation is the one beside that form, so where a compound sets it, that heat is lower than it would be beside the host. The heat at saturation isn't settled for this form of the host, and is only for information.", "With the S on W2, relaxing moves the nearest atoms: 6 W by between 0.14 Å inwards and 0.02 Å outwards. The S ends 0.68 Å off the site, and as nearest neighbours has 6 W at 2.48 to 2.59 Å. By the cell's stress and the host's bulk modulus, each atom of S would shrink the crystal by 1.9 Å³, or 12% of a mean atom's volume. This state has no moments, and no run started with one on the solute.", "On W1 the S would change the volume by −2.9 Å³, and has 12 W at 2.54 to 3.16 Å.", "No binding energy with a vacancy is given, since the vacancy's lowest form, alone or beside the solute, isn't settled.", "No site between the atoms was calculated. Each cell was relaxed again after the S had been pushed 0.3 Å off its place, so that no symmetry could hold it. That lowered the cell's energy by 0.54 eV for the lone S on W2 and 0.02 eV for the lone S on W1, and the results above are for those forms. A lower form may still have been missed. Zero-point motion and the entropy of vibrations are left out.", "The remaining notes are on the crystal's structure and ground state.", "The crystal lies 111 meV per atom above another structure of this formula, a measured one (COD 9006486) in space group Im-3m."]}, "run_times": {"this_property": ["Choice of a supercell: 2 s on 16 vCPUs (AMD EPYC).", "r²SCAN single point, 3 runs (8 atoms, 1,024 k-points): 7 to 11 s each on 4 vCPUs (AMD EPYC), summing to 27 s.", "r²SCAN single point, 8 runs (64 atoms): from 34 s (3×3×3 k-mesh, spin-polarised) to 12 min (128 k-points) on 16 vCPUs, summing to 46 min.", "r²SCAN relaxation in a fixed cell, 8 runs (64 atoms, 3×3×3 k-mesh): from 20 s (3 steps) to 22 min (7 steps) on 16 vCPUs, summing to 46 min.", "Together these used 25 vCPU-hours.", "Its runs, timed or not, include those on the perfect crystal, but not any shared ones behind its elements' energies and its competing phases."]}}